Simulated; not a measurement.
{"formula": "Rb4LiCd3F12", "space_group": "Im-3m", "property": "orbital make-up of the electronic states", "method": {"name": "r²SCAN, with Löwdin's projections of the states", "program": "our DFT code", "known_error": "In our tests on 61 crystals, our DFT code and VASP agreed within 0.05 eV on a centre and 1 point on a share nine times in ten, but another choice of orbitals often changes a share by 10 to 60% of itself, and typically moves a centre by 0.1 eV, or by 0.3 for an early metal's d and 0.7 for a metal's p."}, "notes": ["Our DFT code projects the states on free atoms' orbitals, made orthogonal by Löwdin's method, and our own script averages over energy, so counts and shares are approximate.", "A shell's centre is the mean energy of the middle 80% of its filled states, over all its element's atoms, and its marks are the means around their 10% and 90% points. Its count includes its share of the bonds, so a formally empty shell has one too.", "What a shell has below the lowest energy that is counted, as in the 2s bands of N, O and F, is left out, so its count can be short.", "In our tests against measurement (in arXiv:1505.05245 and arXiv:2007.11150), r²SCAN put the d states of Zn and Cd 1.6 to 3.2 eV too high.", "Energies are from the Fermi level, and states are counted down to −12 eV, or −17 for Rb 4p and Cd 4d. A shell may have gaps between its marks, so its centre is a mean and needn't be a level. Weight in a distant band can pull a mark far out, and the centre too.", "Densities of states are of both spins, and are converged to about 5%, except beside narrow peaks and in dips. Those at the Fermi level are averaged over about 0.1 eV, so beside a steep edge they take in its tail.", "The empty d shell of Rb isn't projected on, though those of Ca, Sr and Ba are. So the other atoms' figures take in part of that weight, and can read up to about a fifth higher than they would beside one of those three.", "The rest of the states lies in shells that aren't named, such as most elements' outer s, or in no orbital, as between the atoms. Most metals' empty p shells aren't projected on, so their neighbours' counts and shares take in part of that weight.", "These states are calculated without spin–orbit coupling, which would split Rb 4p.", "The remaining notes are on the crystal's structure and ground state.", "Without a U, r²SCAN can turn an insulating oxide or halide with moments into a metal.", "r²SCAN can give a metal moments that are too large, or that the real one lacks, and can choose the wrong order."], "caution": "The crystal's structure or ground state is in some doubt; see the notes after the results.", "structure": {"cell": {"a": 8.657}, "sites": [["Rb", "8c", 0.25, 0.25, 0.25], ["Li", "2a", 0, 0, 0], ["Cd", "6b", 0, 0.5, 0.5], ["F", "12d", 0.25, 0, 0.5], ["F", "12e", 0.2496, 0, 0]], "relaxed_in": "r²SCAN", "starting_structure": "a calculated one from the Alexandria database"}, "values": {"filled_shells": {"Rb 4p": {"electrons_per_atom": 6.0, "centre_eV": -7.66, "lower_mark_eV": -7.8, "upper_mark_eV": -7.4}, "Cd 4d": {"electrons_per_atom": 9.9, "centre_eV": -5.39, "lower_mark_eV": -6.3, "upper_mark_eV": -2.7}, "F 2p": {"electrons_per_atom": 5.8, "centre_eV": -1.76, "lower_mark_eV": -4.1, "upper_mark_eV": -0.8}}, "states_at_the_fermi_level_per_eV_per_atom": 0.28, "mean_states_per_eV_per_atom_in_ranges_from_the_fermi_level": {"−1.5 to 0 eV": 1.05, "−0.3 to 0 eV": 0.36, "0 to 0.3 eV": 0.17, "0 to 1.5 eV": 0.033}, "shares_at_the_fermi_level_percent": {"F 2p": 78, "Cd 4d": 21, "the rest": 1}, "states_at_the_fermi_level_per_eV_per_atom_of_its_element": {"Cd 4d": 0.39, "F 2p": 0.36}}, "ground_state": {"method": "r²SCAN", "program": "our DFT code", "energy_above_hull_meV_per_atom": 14, "magnetic_order": "ferromagnetic"}, "notes_on_the_results": {"notes": ["Within 1.5 eV of the Fermi level the density of states, per eV and atom and averaged over about 0.1 eV, is highest (2.05) at −1.05 eV. It stays above half of that from −2.18 to −0.73 eV, which reaches beyond those 1.5 eV. Within 1.5 eV of the Fermi level it is lowest (0.000) at the upper end of that range.", "The remaining notes are on the crystal's structure and ground state.", "The ground state's Fermi level lies about 0.2 eV below a gap of about 4.8 eV, with 1 hole between them for every 20 atoms. A functional without exact exchange, or a high symmetry, can spread out a carrier that the real crystal traps."]}, "run_times": {"this_property": ["Our DFT code, r²SCAN single point with density of states (20 atoms, 6×6×6 k-mesh, 11×11×11 k-mesh for the density of states, spin-polarised): 62 s on 16 vCPUs (Intel Xeon)."]}}